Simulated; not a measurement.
{"formula": "LaMnFeO5", "space_group": "Pbam", "property": "Bader charges", "method": {"name": "r²SCAN+U (U = 1.7 eV on Mn and 2.5 eV on Fe), with Bader's analysis of the density", "program": "our DFT code", "known_error": "In our tests on over 100 crystals, our DFT code's and VASP's mean charges of an element differed by 0.01 e in the median, and by about 0.3 e at most, in perchlorates, where our DFT code's match a calculation with all the electrons."}, "notes": ["Sites are numbered by element in the order of the structure's list, and are given only where an element's atoms differ by 0.05 e or more.", "A Bader charge is not an oxidation state: in a salt it's usually smaller, and in an alloy it also counts how the atoms share the space.", "Our own script averages the atoms' charges, and gives any maximum of the density on a bond between two like atoms of a non-metal or metalloid to those atoms.", "The remaining notes are on the crystal's structure and ground state.", "In our tests on oxides, the gap in r²SCAN with a U missed measured ones by 0.5 eV on average, and was about as often too wide as too narrow.", "r²SCAN+U can choose the wrong magnetic order, or give one to a crystal that really has none."], "values": {"mean_charges_e": {"La": 2.2, "Mn": 2.0, "Fe": 1.88, "O": -1.22}, "charges_of_unlike_sites_e": {"O1": -1.31, "O2": -1.16, "O3": -1.16, "O4": -1.23}, "mean_basin_volumes_Å3": {"La": 17.4, "Mn": 6.7, "Fe": 9.0, "O": 12.7}}, "structure": {"cell": {"a": 7.67, "b": 8.749, "c": 5.745}, "sites": [["La", "4g", 0.1413, 0.3289, 0], ["Mn", "4e", 0, 0, 0.2548], ["Fe", "4h", 0.1132, 0.6426, 0.5], ["O", "4f", 0, 0.5, 0.2756], ["O", "4g", 0.1511, 0.0508, 0], ["O", "4h", 0.1519, 0.0623, 0.5], ["O", "8i", 0.0936, 0.7982, 0.2522]], "relaxed_in": "r²SCAN+U (U = 1.7 eV on Mn and 2.5 eV on Fe)", "starting_structure": "a guess, made by putting other elements into another crystal's structure, and relaxing or resizing it with learned potentials"}, "ground_state": {"method": "r²SCAN+U", "program": "our DFT code", "energy_above_hull_meV_per_atom": 0, "magnetic_order": "ferrimagnetic"}, "run_times": {"this_property": ["Our DFT code, r²SCAN+U single point with Bader charges (32 atoms, 128 k-points, spin-polarised): 72 s on 16 vCPUs (AMD EPYC)."]}}